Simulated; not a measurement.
{"formula": "LiGaI4", "space_group": "P2_1/c", "property": "band gap", "method": {"name": "HSE06, without phonons or spin–orbit coupling, but for the values that name the coupling", "program": "dft", "known_error": "In our tests on 31 oxides and halides of Zn, Cd, Ga, In, Ge, Sn or Sb, HSE06's gap was nearly always narrower than the measured one, by 0.55 eV on average."}, "notes": ["HSE06's band edges were sought on its k-mesh, at points where the ground state's bands lie at or near their edges, and where its own levels pointed to a narrower gap. So a place that symmetry doesn't fix is usually taken from those bands, and is only rough.", "The change that spin–orbit coupling makes to the gap is from HSE06 made self-consistent with it.", "HSE06's band edges weren't searched for again with the coupling, so its gap with that may really be narrower.", "Coordinates of k are in the reciprocal axes of the conventional cell."], "caution": "The crystal's structure or ground state is in some doubt; see the notes after the results.", "structure": {"cell": {"a": 8.031, "b": 7.328, "c": 14.659, "beta": 92.67}, "sites": [["Li", "4e", 0.1465, 0.0071, 0.3776], ["Ga", "4e", 0.2974, 0.1743, 0.5986], ["I", "4e", 0.0623, 0.1727, 0.1866], ["I", "4e", 0.1892, 0.6537, 0.0674], ["I", "4e", 0.3129, 0.1704, 0.9436], ["I", "4e", 0.4313, 0.6859, 0.8053]], "relaxed_in": "r²SCAN+rVV10", "starting_structure": "a calculated one from the Materials Project"}, "values": {"band_gap_eV": 3.41, "gap_type": "indirect", "valence_top_at": "Γ", "conduction_bottom_at": "near k = (0, 0.33, 0)", "least_direct_gap_eV": 3.49, "least_direct_gap_at": "near k = (0, 0.24, 0)", "band_gap_with_spin_orbit_eV": 3.07, "least_direct_gap_with_spin_orbit_eV": 3.18}, "ground_state": {"method": "r²SCAN+rVV10", "program": "dft", "energy_above_hull_meV_per_atom": 0, "band_gap_eV": 2.78, "band_gap_with_spin_orbit_eV": 2.48, "magnetic_order": "none"}, "notes_on_the_results": {"notes": ["At their nearest, the two edges' k-points lie 0.29 Å⁻¹ apart.", "The remaining notes are on the crystal's structure and ground state.", "The ground state's band edges weren't searched for again with spin–orbit coupling, so its gap with that may be too wide."]}, "run_times": {"this_property": ["HSE06 single point with band energies (24 atoms, 12 k-points, bands at 8 k-points): 40 s on 32 vCPUs (AMD EPYC).", "HSE06 single point with band energies (24 atoms, 4 k-points, bands at 2 k-points): 36 s on 16 vCPUs (AMD EPYC).", "HSE06+SOC single point with band energies (24 atoms, 4 k-points, bands at 2 k-points): 2.2 min on 32 vCPUs (AMD EPYC).", "Together these used 1.7 vCPU-hours."]}}